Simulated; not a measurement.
{"formula": "Pb2HoAl3O8", "space_group": "Pn-3m", "property": "band gap", "method": {"name": "HSE06, without phonons or spin–orbit coupling, but for the values that name the coupling", "program": "Our DFT code (and our DFT code for the ground state's spin–orbit coupling)", "known_error": "In our tests on 56 compounds of Tl, Pb or Bi, HSE06 without spin–orbit coupling missed the measured gap by 0.5 eV on average, and was usually too wide."}, "notes": ["HSE06's band edges were sought on its k-mesh, at points where the ground state's bands lie at or near their edges, and where its own levels pointed to a narrower gap. So a place that symmetry doesn't fix is usually taken from those bands, and is only rough.", "Real 4f levels can lie within the gap, and absorb light below it.", "In our tests on 16 gaps under 4 eV, HSE06 with the coupling was 0.2 eV narrower than measured on average, and it can be 1 eV narrower in an ionic crystal.", "Coordinates of k are in the reciprocal axes of the conventional cell.", "The remaining notes are on the crystal's structure and ground state.", "Ho is calculated as trivalent, with its 4f electrons held in the core, so their moment and levels are left out. Its PAW file is pslibrary's, regenerated with an added f projector that was set by agreement with VASP."], "structure": {"origin_choice": 2, "cell": {"a": 9.429}, "sites": [["Pb", "8e", 0.3841, 0.3841, 0.3841], ["Ho", "4b", 0, 0, 0], ["Al", "12f", 0.5, 0.25, 0.75], ["O", "8e", 0.1375, 0.1375, 0.1375], ["O", "24k", 0.0908, 0.0908, 0.7654]], "relaxed_in": "r²SCAN", "starting_structure": "a measured one from the Crystallography Open Database"}, "values": {"band_gap_eV": 4.07, "gap_type": "indirect", "valence_top_at": "Γ", "conduction_bottom_at": "R", "least_direct_gap_eV": 4.39, "least_direct_gap_at": "near k = (0.49, 0.4, 0.38)", "band_gap_with_spin_orbit_eV": 3.56, "least_direct_gap_with_spin_orbit_eV": 3.89}, "ground_state": {"method": "r²SCAN", "program": "Our DFT code, and our DFT code for spin–orbit coupling", "energy_above_hull_meV_per_atom": 43, "band_gap_eV": 3.38, "band_gap_with_spin_orbit_eV": 2.87, "magnetic_order_without_4f_moments": "none"}, "notes_on_the_results": {"notes": ["The gap with spin–orbit coupling is HSE06's, less the 0.51 eV that the coupling takes from the gap in r²SCAN on this structure. That is only an estimate. The least direct gap with it is estimated in the same way. HSE06 itself wasn't run with the coupling, which the build that ran it can't add with 4f electrons in the core.", "The remaining notes are on the crystal's structure and ground state.", "The earlier builds can't add it with PAW files that hold 4f electrons in the core. The two runs' gaps are 2.87 eV with the coupling and 3.37 eV without it, and the gap that is given adds that change to the ground state's own."]}, "run_times": {"this_property": ["Our DFT code, HSE06 single point with band energies (56 atoms, 2×2×2 k-mesh, bands at 1 k-point): 3.0 min on 32 vCPUs (AMD EPYC)."]}}